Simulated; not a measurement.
{"formula": "Cu2CdSiTeSe3", "space_group": "Cm", "property": "point defect", "of": {"defect": "N on Te's site"}, "method": {"name": "r²SCAN supercell at one k-point, searched from several starting structures in PBEsol, corrected for its size, and set against HSE06's band edges", "program": "VASP 6.6.1, with our DFT code for the band edges and the permittivity, and pydefect 0.10.1 for the correction", "known_error": "Twenty-four acceptors' levels were 0.26 eV from measured ones on average, and mostly too deep; formation energies were 0.5 eV off for Schottky and Frenkel pairs, nearly all in halides, and a like calculation of neutral oxygen vacancies was 0.8 eV off."}, "notes": ["Charges from +1 to −1 were calculated, in a supercell of 48 atoms whose images lie 10.7 Å apart. There, at one mean-value k-point, away from Γ, VASP relaxed eight defect structures with PBEsol, and then, with r²SCAN, the best at each charge that the defect held. A relaxation stops, often at its first step in the second functional, once it is predicted to gain under 4 meV more in the first or 8 meV in the second, and that gain is counted. One that runs out of steps may have up to 50 meV left. The size correction (after Kumagai and Oba) uses a static permittivity of 11.2 to 12.0 by axis.", "N₂ is taken as no richer than at 1000 K and 1 bar, and all else is at 0 K.", "Only the nearest neighbours are listed, so longer bonds may be left out.", "The remaining notes are on the crystal's structure and ground state.", "r²SCAN puts Cu's and Ag's filled d levels too high, so such a compound's gap is typically 0.6 to 1.1 eV too narrow, and can close."], "structure": {"cell": {"a": 8.287, "b": 8.237, "c": 6.878, "beta": 126.03}, "sites": [["Cu", "4b", 0, 0.2373, 0], ["Cd", "2a", 0.4943, 0, 0.4776], ["Si", "2a", 0.9767, 0, 0.4798], ["Te", "2a", 0.3524, 0, 0.7599], ["Se", "2a", 0.8913, 0, 0.7448], ["Se", "4b", 0.3576, 0.2779, 0.2237]], "relaxed_in": "r²SCAN", "starting_structure": "a calculated one from the Open Quantum Materials Database"}, "values": {"host_band_gap_eV": 1.37, "stable_charges": [0, -1], "transition_levels": [{"charges": "0/-1", "above_valence_band_eV": 0.06, "below_conduction_band_eV": 1.32, "kind": "shallow acceptor"}], "formation_energy_with_fermi_level_at_valence_band_top_eV": {"0": 3.48, "-1": 3.54}, "formation_energy_with_fermi_level_in_mid_gap_eV": 2.86, "growth_for_these_energies": {"favours_the_defect": "most", "chemical_potentials_from_elements_at_0_K_eV": {"N": -2.0, "Te": -0.2}, "in_equilibrium_with": ["the phases into which the crystal would decompose, in its place", "solid CdTe from the Materials Project", "solid Cu₄Si from our own calculations", "solid Cu₃SiSe₄ from OQMD", "solid SiSe₂ (structure by analogy)", "solid Si₃N₄ from the Materials Project", "solid Cu₂CdSiSe₄ from the Materials Project"]}}, "ground_state": {"method": "r²SCAN", "program": "our DFT code", "energy_above_hull_meV_per_atom": 21, "magnetic_order": "none"}, "notes_on_the_results": {"notes": ["Aligned by the mean electrostatic potential, HSE06's valence-band top lies 0.56 eV below r²SCAN's, and its conduction-band bottom 0.12 eV above r²SCAN's, whose gap is 0.70 eV with the supercell's settings. These values leave out spin–orbit coupling, which narrows the ground state's gap by 0.06 eV. Unless it is said below, a deep level stays put while those edges move, so its depth changes by that edge's shift.", "The level (0/−1) is shallow: no deeper state of its hole was found by a search that began in PBEsol, and a hydrogen-like model with a calculated band mass of 0.58 free-electron masses binds it by roughly 0.058 eV.", "At a charge of −1, it has 1 Si at 1.70 Å, 2 Cu at 1.97 Å and 1 Cd at 2.26 Å, where Te had 1 Si at 2.52 Å, 2 Cu at 2.56 Å and 1 Cd at 2.80 Å, and lies 0.4 Å off the site, and 2 Cu atoms have moved 0.8 Å towards the defect's site.", "These energies put the crystal 21 meV per atom above its competing phases of other formulas, which is within the functional's error, so it is taken as level with them, which narrows the chemical potentials' range or fixes them."]}, "run_times": {"this_property": ["Our DFT code, r²SCAN single point (8 atoms, 60 k-points): 6 s on 4 vCPUs (AMD EPYC 9R45).", "Our DFT code, HSE06 single point with band energies (8 atoms, 75 k-points, bands at 3 k-points): 87 s on 16 vCPUs (Intel Xeon 6975P-C).", "Our DFT code, r²SCAN single point with band energies (8 atoms, 5×5×5 k-mesh, bands at 4 k-points): 13 s on 4 vCPUs (Intel Xeon 6975P-C).", "Our DFT code, r²SCAN DFPT Γ-point phonons, permittivity and Born charges with their ground state (8 atoms, 200 k-points, further k-points of its own for the field's response): 3.0 min on 16 vCPUs (AMD EPYC).", "pydefect, finite-size charge corrections, 7 runs: 2 to 3 s each on 4 vCPUs (AMD EPYC), summing to 17 s.", "Its runs, timed or not, include those on the perfect crystal, and any on an element, but not those behind its hull of competing phases."]}}